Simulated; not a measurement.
{"formula": "ZnSnSbAs", "space_group": "Cc", "property": "point defect", "of": {"defect": "C on As's site"}, "method": {"name": "HSE06 supercell at one k-point, with the atoms held where r²SCAN+rVV10 left them after a search in PBEsol, and corrected for its size", "program": "VASP 6.6.1, with our DFT code for the band gap and the permittivities, and pydefect 0.10.1 for the correction"}, "notes": ["Charges from +1 to −1 were calculated, in a supercell of 48 atoms whose images lie 11.3 Å apart. There, at one mean-value k-point, away from Γ, VASP relaxed eleven defect structures with PBEsol, and then, with r²SCAN+rVV10, the best at each charge that the defect held. A relaxation stops, often at its first step in the second functional, once it is predicted to gain under 4 meV more in the first or 8 meV in the second, and that gain is counted. One that runs out of steps may have up to 50 meV left. The size correction (after Kumagai and Oba) uses a static permittivity of 14.4 to 17.0 by axis, from our DFT code's perturbation theory with r²SCAN. That functional gives this crystal a direct gap of only 0.19 eV, so the permittivity is a rough one, from a coarse k-mesh that avoids the points of high symmetry.", "Only the nearest neighbours are listed, so longer bonds may be left out.", "A shallow level's depth isn't the hybrid's own, since the model takes its mass and permittivity from the study in r²SCAN.", "The remaining notes are on the crystal's structure and ground state.", "The ground state's two gaps alone don't show whether spin–orbit coupling has inverted the bands.", "With spin–orbit coupling a gap in r²SCAN+rVV10 is usually too narrow, unless the bands are inverted, so it needn't be nearer the real one than the gap without."], "caution": "Some of these results are doubtful; see the notes after them.", "values": {"host_band_gap_eV": 0.51, "stable_charges": [0, -1], "transition_levels": [{"charges": "0/-1", "above_valence_band_eV": 0.01, "below_conduction_band_eV": 0.5, "kind": "shallow acceptor"}]}, "structure": {"cell": {"a": 8.575, "b": 8.574, "c": 7.418, "beta": 125.18}, "sites": [["Zn", "4a", 0, 0.1393, 0], ["Sn", "4a", 0.025, 0.3851, 0.5], ["Sb", "4a", 0.1249, 0.1114, 0.7507], ["As", "4a", 0.1498, 0.3632, 0.2494]], "relaxed_in": "r²SCAN+rVV10", "starting_structure": "a calculated one from the Open Quantum Materials Database"}, "ground_state": {"method": "r²SCAN+rVV10", "program": "our DFT code", "energy_above_hull_meV_per_atom": 12, "magnetic_order": "none"}, "notes_on_the_results": {"notes": ["VASP then ran HSE06 on two of the defect's structures and on the perfect cell, with the atoms held. Those are the states that were stable in r²SCAN or might become so, and the hybrid hasn't tested any other charge. The valence-band top is the perfect cell's highest level, moved by r²SCAN's step from its k-point to the true top, and the gap of 0.5 eV is HSE06's by our DFT code. These values leave out spin–orbit coupling, which narrows the ground state's gap by 0.11 eV.", "As the Fermi level rises through the gap, the defect's charge goes from 0 to −1. (0/−1) is shallow: no deeper state of its hole was found, and a hydrogen-like model with a calculated band mass of 0.27 free-electron masses binds it by roughly 0.015 eV. No positive state was found to be stable in the gap.", "Counting from the valence-band top, the study from r²SCAN+rVV10's energies, in the same gap, has (0/−1) shallow, about 0.015 eV from the valence-band top by a hydrogen-like model.", "At a charge of −1, it has 2 Zn at 2.04 Å and 2 Sn at 2.20 Å, where As had 2 Zn at 2.46 Å and 2 Sn at 2.63 Å.", "In HSE06 some of the charge is in a band at a charge of 0, so that state is left out.", "These further numbers aren't settled. A state at a charge of 0 isn't counted, since some of the charge is in a band. If it is counted, then by HSE06's own states, at 0 and −1, (0/−1) lies 0.34 eV inside the valence band. The energy of so spread a hole depends on the cell. At its one k-point, the perfect crystal's highest filled level lies 0.58 eV below the valence-band top, and the hole gains up to 0.10 eV by exchange with itself.", "The remaining notes are on the crystal's structure and ground state.", "In r²SCAN+rVV10, a gap as narrow as this crystal's is often half the real one, or less."], "on_the_method": {"known_error": "Only two deep acceptors' levels were checked, which were 0.06 and 0.13 eV deeper than measured."}}, "run_times": {"this_property": ["Our DFT code, r²SCAN single point, 2 runs (8 atoms): 11 s (45 k-points) and 29 s (180 k-points) on 4 vCPUs (AMD EPYC).", "Our DFT code, r²SCAN single point with band energies (8 atoms, 5×5×5 k-mesh, bands at 194 k-points): 17 s on 16 vCPUs (AMD EPYC).", "Our DFT code, r²SCAN single point with band energies, 2 runs (8 atoms, 5×5×5 k-mesh): 19 s (bands at 5 k-points) and 26 s (bands at 20 k-points) on 4 vCPUs (AMD EPYC).", "Our DFT code, HSE06 single point with band energies, 2 runs (8 atoms, 75 k-points): 2.2 min (bands at 3 k-points) and 3.0 min (bands at 5 k-points) on 16 vCPUs (AMD EPYC).", "Our DFT code, r²SCAN single point with band energies (8 atoms, 75 k-points, bands at 4 k-points): 13 s on 4 vCPUs (AMD EPYC).", "Our DFT code, r²SCAN DFPT permittivity and Born charges with their ground state (8 atoms, 36 k-points): 1.9 min on 16 vCPUs (AMD EPYC).", "Our DFT code, r²SCAN DFPT Γ-point phonons with their ground state (8 atoms, 36 k-points): 28 s on 16 vCPUs (AMD EPYC).", "pydefect, finite-size charge corrections, 12 runs: 2 s each on 4 vCPUs (AMD EPYC), summing to 24 s.", "Its runs, timed or not, include those on the perfect crystal, and the semilocal search for the defect's structures."]}}